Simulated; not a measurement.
{"series": "Guests put into the same voids of amorphous Co₆₉W₁₄P₁₇", "what_changes": "the guest", "about": "These values are gathered from the members' own records, and the series may have further members that aren't given here. A pair of members is compared in the methods that have both. The methods disagree on it if two put it in opposite orders, each by more than any stated margin, and it's otherwise too close to tell if one is within that margin. Signs are counted likewise. A percentage is null where the mean size is within the margin. Agreement between methods doesn't show that they're right.", "quantities": [{"quantity": "the mean solution energy of an extra atom that was put into a void, against its element, in eV", "methods_and_checks": ["Plane-wave PAW DFT, on paths that a learned potential proposed, in cells of 100 to 120 atoms that learned potentials quenched. The other methods are single points on them, and PBEsol's and RPBE's are scaled to their own volumes. This missed its check. In 16 scored cases in Pd–Cu–Si and Fe–Ni–B glasses, the main method's mean barrier was on average 58% from the measured activation energy of diffusion (as tabulated by Faupel et al., Rev. Mod. Phys., 2003), and too low in all, where our mark was 25%. So these single hops' barriers and rates shouldn't be taken for those of long-range diffusion. Changes between guests in one glass were off by a mean of 0.84 eV, or 95% of their measured size, and 29 of the 45 over 0.3 eV had the right sign. No solution energy was checked. Sites differ, so in nitrides and carbides a case's mean solution energy has a standard error of about 0.24 eV (34% of its typical size), and its mean barrier one of 0.23 eV (18%). In other hosts those are 0.16 eV (26%) and 0.18 eV (16%)."]}, {"quantity": "the mean barrier of the lowest single hop that was found from where it came to rest, in eV", "methods_and_checks": ["Plane-wave PAW DFT, on paths that a learned potential proposed, in cells of 100 to 120 atoms that learned potentials quenched. The other methods are single points on them, and PBEsol's and RPBE's are scaled to their own volumes. This missed its check. In 16 scored cases in Pd–Cu–Si and Fe–Ni–B glasses, the main method's mean barrier was on average 58% from the measured activation energy of diffusion (as tabulated by Faupel et al., Rev. Mod. Phys., 2003), and too low in all, where our mark was 25%. So these single hops' barriers and rates shouldn't be taken for those of long-range diffusion. Changes between guests in one glass were off by a mean of 0.84 eV, or 95% of their measured size, and 29 of the 45 over 0.3 eV had the right sign. No solution energy was checked. Sites differ, so in nitrides and carbides a case's mean solution energy has a standard error of about 0.24 eV (34% of its typical size), and its mean barrier one of 0.23 eV (18%). In other hosts those are 0.16 eV (26%) and 0.18 eV (16%)."]}, {"quantity": "the mean energy at that hop's top, against the guest's element, in eV", "methods_and_checks": ["Plane-wave PAW DFT, on paths that a learned potential proposed, in cells of 100 to 120 atoms that learned potentials quenched. The other methods are single points on them, and PBEsol's and RPBE's are scaled to their own volumes. This missed its check. In 16 scored cases in Pd–Cu–Si and Fe–Ni–B glasses, the main method's mean barrier was on average 58% from the measured activation energy of diffusion (as tabulated by Faupel et al., Rev. Mod. Phys., 2003), and too low in all, where our mark was 25%. So these single hops' barriers and rates shouldn't be taken for those of long-range diffusion. Changes between guests in one glass were off by a mean of 0.84 eV, or 95% of their measured size, and 29 of the 45 over 0.3 eV had the right sign. No solution energy was checked. Sites differ, so in nitrides and carbides a case's mean solution energy has a standard error of about 0.24 eV (34% of its typical size), and its mean barrier one of 0.23 eV (18%). In other hosts those are 0.16 eV (26%) and 0.18 eV (16%)."]}]}